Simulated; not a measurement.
{"formula": "Ba4SrFe5O15", "space_group": "P4/mmm", "property": "lattice thermal conductivity", "of": {"temperature_K": 300}, "method": {"name": "harmonic phonons by finite displacements in r²SCAN+U", "program": "Our DFT code for the forces and phonopy 4.13 for the interpolation, with our own scripts for the force constants and sums", "known_error": "In our tests of r²SCAN, 11 of 136 crystals with a measured structure had an imaginary mode, and in 7 crystals whose lowest mode was at 20i to 73i cm⁻¹, VASP's lay within 9 cm⁻¹ of it."}, "notes": ["The electrons are smeared by 0.15 eV, which weakens any anomaly that comes from the Fermi surface.", "r²SCAN can invent an imaginary mode in a magnetic metal: in our test it gave a stable ferromagnet (hcp Co) a large one, in two programs.", "The k-points can move a metal's low modes far: in our tests a denser mesh raised one by half in one metal, and made a large imaginary one real in another.", "The remaining notes are on the crystal's structure and ground state.", "r²SCAN+U can choose the wrong magnetic order, or give one to a crystal that really has none."], "caution": "Some of these results are doubtful; see the notes after them.", "structure": {"cell": {"a": 3.94, "c": 19.703}, "sites": [["Ba", "2g", 0, 0, 0.1965], ["Ba", "2g", 0, 0, 0.3992], ["Sr", "1a", 0, 0, 0], ["Fe", "1d", 0.5, 0.5, 0.5], ["Fe", "2h", 0.5, 0.5, 0.0967], ["Fe", "2h", 0.5, 0.5, 0.2983], ["O", "1c", 0.5, 0.5, 0], ["O", "2e", 0, 0.5, 0.5], ["O", "2h", 0.5, 0.5, 0.1944], ["O", "2h", 0.5, 0.5, 0.4003], ["O", "4i", 0, 0.5, 0.094], ["O", "4i", 0, 0.5, 0.2975]], "relaxed_in": "r²SCAN+U (U = 2.5 eV on Fe)", "starting_structure": "a calculated one from the Materials Project"}, "values": {"conductivity_W_per_m_K": null}, "ground_state": {"method": "r²SCAN+U", "program": "our DFT code", "energy_above_hull_meV_per_atom": 39, "magnetic_order": "ferromagnetic"}, "notes_on_the_results": {"notes": ["No conductivity was calculated, since the Boltzmann equation needs every phonon to be real.", "There are imaginary modes at 2 of the 6 wavevectors that were calculated. The lowest calculated mode is 50i cm⁻¹ at M. It has 100% of its kinetic energy on O. O moves furthest. So the crystal, as calculated, would distort at 0 K, unless zero-point motion prevents it. Heat can make such a structure stable, which harmonic phonons can't show.", "The remaining notes are on the crystal's structure and ground state.", "The Fe ions lie on a symmetry axis and, by a rough count from the net moment, may have their d level partly filled, and no run started from a Jahn–Teller distortion that alternates from ion to ion. So r²SCAN+U could have missed a gap that needs such a distortion, or an order of the orbitals or charges.", "The crystal comes out as a metal with its U, which suits insulators: a U favours moments, and an order of charges or orbitals that would open a gap can be missed."]}, "run_times": {"this_property": ["Our DFT code, r²SCAN+U single point, 94 runs (spin-polarised): from 27 s (25 atoms, 400 k-points) to 15 min (50 atoms, 200 k-points) on 16 vCPUs, summing to 5.9 h.", "phonopy, phonon spectrum and thermal properties from given force constants (25 atoms): 2 s on 4 vCPUs (AMD EPYC).", "phonopy, phonon density of states from given force constants (25 atoms): 2 s on 4 vCPUs (AMD EPYC).", "Together these used 94 vCPU-hours."]}}